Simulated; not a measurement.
{"formula": "LaCu2In2", "space_group": "I4/mmm", "property": "relaxed structure and formation energy", "method": {"name": "r²SCAN", "program": "dft", "known_error": "On alloys and other crystals with few anions or none in our tests, it missed measured formation enthalpies by 0.05 eV per atom and volumes by 1.5% on average. Its competing phases and elements may have used any of our builds. Put on one zero, their energies agreed within 0.13 meV per atom in nine of ten, but about one magnetic run in fifty ended in another state."}, "notes": ["A learned potential took the relaxation's first steps, and DFT finished it. No distortion of lower symmetry was looked for, except any that an order of spins or orbitals brings, so the crystal may be unstable against one.", "The hull is built from a list of measured and predicted phases of these elements, in the same method. Most of those were relaxed by a learned potential and then loosely by DFT, which in a few left the potential's cell as it was.", "In our tests the cohesive energies of 22 transition metals missed by 0.4 eV per atom on average, and a compound carries its elements' errors in proportion.", "The states at the Fermi level are averaged over about 0.1 eV.", "The formation energy is relative to double hcp La, fcc Cu and tetragonal In."], "structure": {"cell": {"a": 4.341, "c": 11.329}, "sites": [["La", "2a", 0, 0, 0], ["Cu", "4e", 0, 0, 0.3934], ["In", "4d", 0, 0.5, 0.25]], "relaxed_in": "r²SCAN", "before_relaxation": {"source": "a calculated one from the Alexandria database", "space_group": "I4/mmm", "cell": {"a": 4.356, "c": 11.513}, "sites": [["La", "2a", 0, 0, 0], ["Cu", "4e", 0, 0, 0.3949], ["In", "4d", 0, 0.5, 0.25]]}}, "values": {"formation_energy_eV_per_atom": -0.375, "energy_above_hull_meV_per_atom": 30, "cohesive_energy_eV_per_atom": 3.68, "band_gap_eV": 0.0, "states_at_fermi_level_per_eV_per_atom": 0.53, "unenhanced_sommerfeld_coefficient_mJ_per_K2_per_mol_of_atoms": 1.25, "density_g_per_cm3": 7.71, "volume_Å3_per_atom": 21.35, "magnetic_order": "none", "dimensions_of_bonding": 3, "is_polar": false, "nearest_neighbours_Å": {"Cu–Cu": 2.42, "Cu–In": 2.71, "La–Cu": 3.3}, "neighbours": {"La": "8 Cu at 3.30 Å and 8 In at 3.57 Å", "Cu": "1 Cu at 2.42 Å, 4 In at 2.71 Å and 4 La at 3.30 Å", "In": "4 Cu at 2.71 Å, 4 In at 3.07 Å and 4 La at 3.57 Å [distorted cuboctahedron]"}, "lowest_mixture_of_other_formulas": [{"formula": "LaCu5In", "space_group": "Pnnm", "share_of_atoms": 0.467, "formation_energy_eV_per_atom": -0.233, "structure_is_from": "the Materials Project"}, {"formula": "LaCuIn3", "space_group": "I4mm", "share_of_atoms": 0.333, "formation_energy_eV_per_atom": -0.489, "structure_is_by_analogy": true}, {"formula": "LaIn2", "space_group": "Imma", "share_of_atoms": 0.2, "formation_energy_eV_per_atom": -0.67, "structure_is_from": "the Materials Project"}], "energy_above_that_mixture_meV_per_atom": 30}, "notes_on_the_results": {"notes": ["Another structure of this formula, one from Alexandria in space group C2/m, lies 4 meV per atom below the crystal, which counts as a tie, and its volume is about 2% larger.", "No lower state came from starting with parallel or opposed spins."]}, "run_times": {"relaxation_and_ground_state": ["The learned potential PET-MAD, first guess at the structure, which DFT may not use (5 atoms): 15 s on 4 vCPUs (Intel Xeon).", "r²SCAN single point, 8 runs: from 7 s (5 atoms, 100 k-points, spin-polarised) to 26 s (10 atoms, 144 k-points, spin-polarised, light settings) on 4 vCPUs, summing to 1.9 min.", "r²SCAN single point (10 atoms, 144 k-points, spin-polarised, light settings): 7 s on 16 vCPUs (AMD EPYC).", "r²SCAN relaxation (5 atoms, 400 k-points, 5 steps): 20 s on 4 vCPUs (Intel Xeon).", "r²SCAN single point with band energies (5 atoms, 400 k-points, bands at 184 k-points): 21 s on 4 vCPUs (Intel Xeon).", "Together these used 13 vCPU-minutes."]}}